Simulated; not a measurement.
{"formula": "BaHo4Si5O17", "space_group": "P2_1/m", "property": "band gap under pressure", "method": {"name": "r²SCAN, from cells of slightly less and more volume with the shape and atoms relaxed, at 0 K", "program": "our DFT code", "known_error": "In our tests of r²SCAN on nine mostly stiff crystals without moments, the gap's dE/d ln V was on average 1.0 eV from the measured one and its dE/dP 7 meV per GPa, though a soft crystal's error per GPa can be many times that; none of those tests used our PAW files with 4f in the core."}, "notes": ["With 4f held in the core, the band edges are those of the other electrons, and the real crystal may have a 4f level between them.", "The remaining notes are on the crystal's structure and ground state.", "Ho is calculated as trivalent, with its 4f electrons held in the core, so their moment and levels are left out. Its PAW file is pslibrary's, regenerated with an added f projector that was set by agreement with VASP.", "The gap in r²SCAN is usually too narrow, but the 4f levels that are left out, above all Pr's and Tb's, can really lie inside a wide gap, and make the real one narrower still."], "structure": {"cell": {"a": 5.508, "b": 19.752, "c": 6.855, "beta": 106.71}, "sites": [["Ba", "2e", 0.2413, 0.25, 0.3108], ["Ho", "4f", 0.302, 0.0386, 0.6183], ["Ho", "4f", 0.3539, 0.6587, 0.0205], ["Si", "2e", 0.064, 0.25, 0.7797], ["Si", "4f", 0.1969, 0.0611, 0.0953], ["Si", "4f", 0.2291, 0.6353, 0.4942], ["O", "2a", 0, 0, 0], ["O", "2e", 0.3573, 0.25, 0.9186], ["O", "2e", 0.8636, 0.25, 0.9123], ["O", "4f", 0.0188, 0.1835, 0.6292], ["O", "4f", 0.0415, 0.1287, 0.113], ["O", "4f", 0.1024, 0.563, 0.5198], ["O", "4f", 0.3637, 0.6732, 0.7053], ["O", "4f", 0.3707, 0.0734, 0.9402], ["O", "4f", 0.3752, 0.0347, 0.3142], ["O", "4f", 0.4206, 0.629, 0.3521]], "relaxed_in": "r²SCAN", "starting_structure": "a calculated one from the Materials Project"}, "values": {"gap_slope_with_pressure_meV_per_GPa": 43.0, "gap_slope_with_log_volume_eV": -5.19, "least_direct_gap_slope_with_log_volume_eV": -4.88, "hydrostatic_bulk_modulus_GPa": 121}, "ground_state": {"method": "r²SCAN", "program": "our DFT code", "energy_above_hull_meV_per_atom": 0, "band_gap_eV": 5.54, "magnetic_order_without_4f_moments": "none"}, "notes_on_the_results": {"notes": ["With 2% less and more volume (steps of 0.02 in ln V), and the shape and atoms relaxed, the pressure changes by +2.49 and −2.33 GPa, which is a bulk modulus of 121 GPa. Each 1% of volume changes a by 0.29%, b by 0.49% and c by 0.25%, and the angles too.", "The r²SCAN gap changes by +102 meV when squeezed and by −106 meV when stretched, so dE/d ln V is −5.19 eV and dE/dP is 43.0 meV per GPa.", "The least direct gap changes by +95 meV when squeezed and by −100 meV when stretched, so its dE/d ln V is −4.88 eV and its dE/dP is 40.5 meV per GPa."]}, "run_times": {"this_property": ["Our DFT code, r²SCAN relaxation in a fixed cell, 7 runs (54 atoms, 60 k-points): from 97 s (4 steps) to 3.5 min (5 steps) on 16 vCPUs (Intel Xeon), summing to 18 min.", "Our DFT code, r²SCAN single point with band energies, 3 runs (54 atoms): from 13 s (16 k-points, bands at 29 k-points) to 47 s (12 k-points, bands at 29 k-points) on 16 vCPUs, summing to 95 s.", "Together these used 5.2 vCPU-hours."]}}